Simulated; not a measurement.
{"series": "Core levels after a step on α-cristobalite SiO₂(101) with 4.9 single silanols per nm²: first a precursor of Si binds at O–H and loses NMe₂ as HNMe₂; and in this step O₃ enters a C–H bond of the grafted group's Me", "what_changes": "the rest of the precursor", "about": "These values are gathered from the members' own records, and the series may have further members that aren't given here. A pair of members is compared in the methods that have both. The methods disagree on it if two put it in opposite orders, each by more than any stated margin, and it's otherwise too close to tell if one is within that margin. Signs are counted likewise. A percentage is null where the mean size is within the margin. Agreement between methods doesn't show that they're right.", "quantities": [{"quantity": "Si 2p3/2 binding energy from the clean face's vacuum level, in eV", "methods_and_checks": ["Plane-wave PAW DFT in VASP 6.6.1, as the difference of total energies with and without a core hole, corrected on a surface for the hole's periodic images. Each functional takes the same structure, which r²SCAN+rVV10 in our DFT code relaxed, mostly from a learned potential's proposal. Each element's binding energies are tied to one measured line, so the functionals' agreement on their size shows little, and it's their changes between members that test them. The runs have a frozen core, and on our test molecules r²SCAN's 2p shifts of Al, Si, P and S were on average 6 to 7% larger than all-electron PySCF's, by up to 0.6 eV, and some metals' were off by as large a share or more. A small shift whose initial- and final-state parts nearly cancel can be off by a larger one. A member with unlike atoms of an element gives the sort that its note names. Unless the quantity names an element, that atom can be of another element from one member to the next, as the one that binds comes first. Outside metals each face has its own zero, its vacuum level, so a change of binding energy between faces includes that of their potentials, and spectra wouldn't show it as it stands. Members can differ in their site and coverage, and their own records have the known errors."], "members": [{"member": "SiMe₂(NMe₂)₂", "note": "2p3/2 of Si in C4H12NO3Si, bonded to N and 2 C, and to O of the surface; its sort is unchecked against measurements", "r²SCAN": 107.2, "HSE06": 107.24, "PBEsol": 107.11}, {"member": "SiMe₃(NMe₂)", "note": "2p3/2 of Si in C3H9O3Si, bonded to 3 C, and to O of the surface; its sort is unchecked against measurements", "r²SCAN": 106.71, "HSE06": 106.74, "PBEsol": 106.65}], "agreement": {"margin": 0.1, "all methods": {"on_each_member's_sign": {"agree": 2, "disagree": 0}, "on_each_pair's_order": {"agree": 1, "disagree": 0}}, "HSE06 against r²SCAN": {"on_each_member's_sign": {"agree": 2, "disagree": 0}, "on_each_pair's_order": {"agree": 1, "disagree": 0}, "mean_difference": 0.035, "mean_absolute_difference_as_percent_of_the_mean_size": 0.0, "mean_absolute_difference_in_changes_between_members_as_percent_of_their_mean_size": 2.0}, "PBEsol against r²SCAN": {"on_each_member's_sign": {"agree": 2, "disagree": 0}, "on_each_pair's_order": {"agree": 1, "disagree": 0}, "mean_difference": -0.075, "mean_absolute_difference_as_percent_of_the_mean_size": 0.1, "mean_absolute_difference_in_changes_between_members_as_percent_of_their_mean_size": 6.1}}}, {"quantity": "O 1s binding energy from the clean face's vacuum level, in eV", "methods_and_checks": ["Plane-wave PAW DFT in VASP 6.6.1, as the difference of total energies with and without a core hole, corrected on a surface for the hole's periodic images. Each functional takes the same structure, which r²SCAN+rVV10 in our DFT code relaxed, mostly from a learned potential's proposal. Each element's binding energies are tied to one measured line, so the functionals' agreement on their size shows little, and it's their changes between members that test them. The runs have a frozen core, and on our test molecules r²SCAN's 2p shifts of Al, Si, P and S were on average 6 to 7% larger than all-electron PySCF's, by up to 0.6 eV, and some metals' were off by as large a share or more. A small shift whose initial- and final-state parts nearly cancel can be off by a larger one. A member with unlike atoms of an element gives the sort that its note names. Unless the quantity names an element, that atom can be of another element from one member to the next, as the one that binds comes first. Outside metals each face has its own zero, its vacuum level, so a change of binding energy between faces includes that of their potentials, and spectra wouldn't show it as it stands. Members can differ in their site and coverage, and their own records have the known errors."], "members": [{"member": "SiMe₂(NMe₂)₂", "note": "1s of O in C4H12NO3Si, bonded to H and O; its own record has a doubt; its sort is unchecked against measurements. Its energy was slow to settle, probably as electrons drifted into a level that the hole pulls down, so every functional's value may include some or all of that transfer.", "r²SCAN": 539.54, "HSE06": 539.66, "PBEsol": 539.46}, {"member": "SiMe₃(NMe₂)", "note": "1s of O in C3H9O3Si, bonded to H and O; its own record has a doubt; its sort is unchecked against measurements. Its energy was slow to settle, probably as electrons drifted into a level that the hole pulls down, so every functional's value may include some or all of that transfer.", "r²SCAN": 539.75, "HSE06": 539.89, "PBEsol": 539.68}], "agreement": {"margin": 0.1, "all methods": {"on_each_member's_sign": {"agree": 2, "disagree": 0}, "on_each_pair's_order": {"agree": 1, "disagree": 0}}, "HSE06 against r²SCAN": {"on_each_member's_sign": {"agree": 2, "disagree": 0}, "on_each_pair's_order": {"agree": 1, "disagree": 0}, "mean_difference": 0.13, "mean_absolute_difference_as_percent_of_the_mean_size": 0.0, "mean_absolute_difference_in_changes_between_members_as_percent_of_their_mean_size": 9.5}, "PBEsol against r²SCAN": {"on_each_member's_sign": {"agree": 2, "disagree": 0}, "on_each_pair's_order": {"agree": 1, "disagree": 0}, "mean_difference": -0.075, "mean_absolute_difference_as_percent_of_the_mean_size": 0.0, "mean_absolute_difference_in_changes_between_members_as_percent_of_their_mean_size": 4.8}}}, {"quantity": "C 1s binding energy from the clean face's vacuum level, in eV", "methods_and_checks": ["Plane-wave PAW DFT in VASP 6.6.1, as the difference of total energies with and without a core hole, corrected on a surface for the hole's periodic images. Each functional takes the same structure, which r²SCAN+rVV10 in our DFT code relaxed, mostly from a learned potential's proposal. Each element's binding energies are tied to one measured line, so the functionals' agreement on their size shows little, and it's their changes between members that test them. The runs have a frozen core, and on our test molecules r²SCAN's 2p shifts of Al, Si, P and S were on average 6 to 7% larger than all-electron PySCF's, by up to 0.6 eV, and some metals' were off by as large a share or more. A small shift whose initial- and final-state parts nearly cancel can be off by a larger one. A member with unlike atoms of an element gives the sort that its note names. Unless the quantity names an element, that atom can be of another element from one member to the next, as the one that binds comes first. Outside metals each face has its own zero, its vacuum level, so a change of binding energy between faces includes that of their potentials, and spectra wouldn't show it as it stands. Members can differ in their site and coverage, and their own records have the known errors."], "members": [{"member": "SiMe₂(NMe₂)₂", "note": "1s of C in C4H12NO3Si, bonded to 3 H and N; its sort is unchecked against measurements", "r²SCAN": 291.19, "HSE06": 291.21, "PBEsol": 291.13}, {"member": "SiMe₃(NMe₂)", "note": "1s of C in C3H9O3Si, bonded to 3 H and Si; its sort is unchecked against measurements", "r²SCAN": 289.7, "HSE06": 289.72, "PBEsol": 289.71}], "agreement": {"margin": 0.1, "all methods": {"on_each_member's_sign": {"agree": 2, "disagree": 0}, "on_each_pair's_order": {"agree": 1, "disagree": 0}}, "HSE06 against r²SCAN": {"on_each_member's_sign": {"agree": 2, "disagree": 0}, "on_each_pair's_order": {"agree": 1, "disagree": 0}, "mean_difference": 0.02, "mean_absolute_difference_as_percent_of_the_mean_size": 0.0, "mean_absolute_difference_in_changes_between_members_as_percent_of_their_mean_size": 0.0}, "PBEsol against r²SCAN": {"on_each_member's_sign": {"agree": 2, "disagree": 0}, "on_each_pair's_order": {"agree": 1, "disagree": 0}, "mean_difference": -0.025, "mean_absolute_difference_as_percent_of_the_mean_size": 0.0, "mean_absolute_difference_in_changes_between_members_as_percent_of_their_mean_size": 4.7}}}, {"quantity": "shift from the substrate's own line, of a surface atom that the species has changed, in eV", "methods_and_checks": ["Plane-wave PAW DFT in VASP 6.6.1, as the difference of total energies with and without a core hole, corrected on a surface for the hole's periodic images. Each functional takes the same structure, which r²SCAN+rVV10 in our DFT code relaxed, mostly from a learned potential's proposal. Each element's binding energies are tied to one measured line, so the functionals' agreement on their size shows little, and it's their changes between members that test them. The runs have a frozen core, and on our test molecules r²SCAN's 2p shifts of Al, Si, P and S were on average 6 to 7% larger than all-electron PySCF's, by up to 0.6 eV, and some metals' were off by as large a share or more. A small shift whose initial- and final-state parts nearly cancel can be off by a larger one. A member with unlike atoms of an element gives the sort that its note names. Unless the quantity names an element, that atom can be of another element from one member to the next, as the one that binds comes first. Outside metals each face has its own zero, its vacuum level, so a change of binding energy between faces includes that of their potentials, and spectra wouldn't show it as it stands. Members can differ in their site and coverage, and their own records have the known errors."], "members": [{"member": "SiMe₂(NMe₂)₂", "note": "1s of surface O bonded to Si, and to Si of the species; its sort is unchecked against measurements", "r²SCAN": -0.17, "HSE06": -0.19, "PBEsol": -0.15}, {"member": "SiMe₃(NMe₂)", "note": "1s of surface O bonded to Si, and to Si of the species; its sort is unchecked against measurements", "r²SCAN": -0.36, "HSE06": -0.39, "PBEsol": -0.35}], "agreement": {"margin": 0.1, "all methods": {"on_each_member's_sign": {"agree": 2, "disagree": 0}, "on_each_pair's_order": {"agree": 1, "disagree": 0}}, "HSE06 against r²SCAN": {"on_each_member's_sign": {"agree": 2, "disagree": 0}, "on_each_pair's_order": {"agree": 1, "disagree": 0}, "mean_difference": -0.025, "mean_absolute_difference_as_percent_of_the_mean_size": 9.4, "mean_absolute_difference_in_changes_between_members_as_percent_of_their_mean_size": 5.3}, "PBEsol against r²SCAN": {"on_each_member's_sign": {"agree": 2, "disagree": 0}, "on_each_pair's_order": {"agree": 1, "disagree": 0}, "mean_difference": 0.015, "mean_absolute_difference_as_percent_of_the_mean_size": 5.7, "mean_absolute_difference_in_changes_between_members_as_percent_of_their_mean_size": 5.3}}}]}